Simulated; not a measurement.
{"formula": "Ca3Au4Sn4", "space_group": "Immm", "property": "Mössbauer parameters", "of": {"nucleus": "197Au"}, "method": {"name": "r²SCAN", "program": "dft", "known_error": "Those of linear gold(I) were 11 to 38% too small, and those of square-planar gold(III) up to 1.9 mm/s off, most of all where the measured one is near zero."}, "notes": ["Spin–orbit coupling is left out, which can move the gradients at and beside Au and Sn. In our tests it moved some heavy elements' by next to nothing, and Bi's in Bi₂Se₃ by over half.", "The line was fitted to shifts from −1.47 to +2.45 mm/s, so one outside that range may be further off."], "values": {"sites": {"Au1": {"isomer_shift_mm_per_s": null, "quadrupole_splitting_mm_per_s": 2.98, "Vzz_1e21_V_per_m2": 27.5, "asymmetry": 0.36, "Vzz_axis": "along a"}, "Au2": {"isomer_shift_mm_per_s": null, "quadrupole_splitting_mm_per_s": -0.7, "Vzz_1e21_V_per_m2": -6.36, "asymmetry": 0.5, "Vzz_axis": "along a"}}}, "structure": {"cell": {"a": 4.358, "b": 7.746, "c": 15.641}, "sites": [["Ca", "2a", 0, 0, 0], ["Ca", "4j", 0.5, 0, 0.3798], ["Au", "4h", 0, 0.1825, 0.5], ["Au", "4i", 0, 0, 0.2228], ["Sn", "8l", 0, 0.3014, 0.336]], "relaxed_in": "r²SCAN", "starting_structure": "a calculated one from the Alexandria database"}, "ground_state": {"method": "r²SCAN", "program": "dft", "energy_above_hull_meV_per_atom": 82, "magnetic_order": "none"}, "notes_on_the_results": {"notes": ["The parameters are for atoms at rest. Velocities are for the γ ray of 77.3 keV. The splitting has the sign of eQVzz, for the ground level's tabulated quadrupole moment Q of +547 mb (Stone, IAEA, INDC(NDS)-0833, 2021). A site's number counts its element's sites in the structure's order.", "At Au1 the isomer shift comes out as +4.49 mm/s.", "At Au2 the isomer shift comes out as +3.06 mm/s.", "By Löwdin's projections in the DFT code, Au1's d orbitals hold 9.66 electrons, and dxy + dx²−y² − (dxz + dyz)/2 − dz² is −0.03, with z along the axis of Vzz; Au2's d orbitals hold 9.60 electrons, and dxy + dx²−y² − (dxz + dyz)/2 − dz² is +0.02, with z along the axis of Vzz. These counts move charge from anions to cations, so they compare only between sites with like neighbours, and to about 0.03 electron. A positive imbalance makes Vzz more positive, but uneven p orbitals, which aren't counted, often outweigh it.", "The isomer shift is against a source in Pt, from the density at the nucleus by a straight line that is fitted to the measured shifts of 12 sites. It misses those by nearly a fifth of their range, so the shift isn't given as a value."]}, "run_times": {"this_property": ["r²SCAN single point with electric field gradients (11 atoms, 800 k-points): 2.4 min on 4 vCPUs (Intel Xeon).", "r²SCAN single point with electric field gradients on a coarser k-mesh as a check (11 atoms, 384 k-points): 45 s on 4 vCPUs (Intel Xeon).", "r²SCAN single point (11 atoms, 384 k-points): 17 s on 16 vCPUs (AMD EPYC).", "Together these used 17 vCPU-minutes."]}}